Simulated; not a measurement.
{"material": "Ta₃B₄ on AlN(10-10)", "family": "contacts to nitride semiconductors", "design": {"semiconductor": "AlN", "face": "(10-10)", "contact": "Ta3B4"}, "name": "Ta₃B₄ on AlN(10-10)", "semiconductor": "AlN", "semiconductor_face": "(10-10)", "contact": "Ta3B4", "contact_structure": "relaxed from COD 1511517", "contact_space_group": "Immm", "spin": "none, so any magnetic order is left out", "terminating_element": null, "segregated_element": null, "method": "Periodic cells of alternating semiconductor and contact, each with two interfaces and its own orientation of the contact, which takes the strain. The learned potential PET-MAD chose each cell's endings and arrangement. Our DFT code then relaxed all but the semiconductor's middle in r²SCAN (PAW, 480 eV). A barrier joins r²SCAN's Fermi level to the bulk's HSE06 band edges through the electrostatic potential in that middle, with spin–orbit coupling in the valence edge. It and the interface energy are means of the cell's two interfaces. The interface energy is against the bulk semiconductor and the strained contact, whose strain energy is the learned potential's, at the chemical potentials given, which are in the middle of any range that is left free, and against the pure element for any added atoms. That with no reservoir has each cell at the potentials that favour it least, of those that the two crystals allow. A relaxation has settled once its forces are under 0.12 eV/Å and the next step promises under 0.03 eV, or once they are under 0.35 eV/Å and two steps have gained under 0.03 eV.", "check_against_measurements": {"summary": "This method failed its comparison with measurements on such contacts. Against published electron barriers of 13 contacts on GaN and AlN, it was 1.16 eV off (root mean square), though studies of n-type and p-type layers differ by more than that among themselves. Within one study, the difference between two contacts was 1.00 eV off, which is worse than the 0.42 eV of predicting none. AlGaN₂, BN, most compounds and interface energies are unchecked. That comparison came before the search was made to favour stoichiometric faces, and a rerun of most of its cases was still worse than predicting none. The calculated gaps of GaN and AlN are 3.15 and 5.61 eV, against a measured 3.43 (Liu et al., MRS Proceedings) and 6.02 (Physical Review B 82, 075208, 2010). So these values are this method's, and aren't known to be a real contact's.", "properties": {}}, "notes": ["with one cell, the barrier is that of the arrangement found, and another search could give a different one", "every interface is clean and at 0 K; the search lets the outer 3 to 4 Å of each crystal mix, which for a reactive metal can take up most or all of the contact, as that may be only 11 Å thick", "the search is short and can miss the lowest arrangement, and the barriers have no image lowering or band bending", "the k-mesh is shifted to leave out the zone's centre, so states at a band's very edge aren't sampled; a negative barrier means that the Fermi level lies in the band, and its size is rough", "VASP supplied the band edges' small steps from the k-mesh to the true extrema, and the spin–orbit shift", "in choosing the cells, any more or less N than a stoichiometric face has was priced at whichever end of the semiconductor's range of chemical potentials favours it least"], "electron_barrier_eV": 2.46, "hole_barrier_eV": 3.14, "hse06_band_gap_eV": 5.61, "interface_energy_J_per_m2": 2.76, "interface_energy_with_no_reservoir_J_per_m2": 3.05, "values_are": "means over the cells", "cells_without_a_result": 0, "barrier_standard_error_eV": 0.27, "barrier_standard_error_is": "from the 0.27 eV by which such a contact's cells usually scatter", "chemical_potentials_against_the_elements_eV": {"Al": -1.63, "N": -1.63, "Ta": -0.96, "B": -0.72}, "cells": [{"contact_face": "(001)", "contact_strains_percent": [0.9, -0.9], "area_angstrom2": 61.8, "formula": "Al68B59N68Ta42", "electron_barrier_eV": 2.46, "hole_barrier_eV": 3.14, "interface_energy_J_per_m2": 2.76, "rough_electron_barriers_at_the_semiconductors_upper_and_lower_faces_from_the_field_in_its_middle_eV": [2.38, 2.55], "k_mesh": [4, 4, 1], "largest_force_eV_per_angstrom": 0.061, "relaxation_settled": true, "thickest_mixed_layer_angstrom": 0.0, "contact_atoms": 101, "contact_atoms_over_3.6_angstrom_from_the_semiconductors": 72, "structure_from_the_learned_potential": {"lattice_angstrom": [[6.212, 0.0, 0.0], [0.0, 9.947, 0.0], [-1.548, 0.514, 40.26]], "species": ["B", "B", "B", "B", "B", "B", "Ta", "Ta", "Ta", "Ta", "Ta", "Ta", "B", "B", "B", "B", "B", "B", "B", "B", "B", "Al", "Al", "N", "N", "Al", "Al", "N", "N", "N", "N", "Al", "Al", "Al", "N", "N", "Al", "Al", "Al", "N", "N", "Al", "N", "Al", "N", "N", "N", "N", "N", "Al", "Al", "Al", "Al", "Al", "N", "Al", "N", "Al", "N", "Al", "N", "Al", "N", "Al", "N", "Al", "N", "Al", "N", "Al", "N", "Al", "N", "Al", "N", "Al", "N", "Al", "N", "Al", "N", "Al", "N", "Al", "N", "Al", "N", "Al", "N", "Al", "N", "Al", "N", "Al", "N", "Al", "N", "Al", "N", "Al", "N", "Al", "N", "Al", "N", "Al", "N", "Al", "N", "Al", "N", "Al", "N", "Al", "N", "Al", "N", "Al", "N", "Al", "N", "Al", "N", "Al", "N", "Al", "N", "Al", "N", "Al", "N", "Al", "N", "Al", "Al", "N", "N", "Al", "Al", "N", "N", "Al", "N", "Al", "N", "N", "N", "Al", "Al", "Al", "Al", "Al", "Al", "N", "N", "N", "N", "B", "B", "Ta", "Ta", "Ta", "Ta", "Ta", "Ta", "B", "B", "B", "B", "B", "B", "B", "B", "B", "B", "B", "B", "Ta", "Ta", "Ta", "Ta", "Ta", "Ta", "Ta", "Ta", "Ta", "Ta", "Ta", "Ta", "B", "B", "B", "B", "B", "B", "B", "B", "B", "B", "B", "B", "Ta", "Ta", "Ta", "Ta", "Ta", "Ta", "B", "B", "B", "B", "B", "B", "B", "B", "B", "B", "B", "B", "Ta", "Ta", "Ta", "Ta", "Ta", "Ta", "Ta", "Ta", "Ta", "Ta", "Ta", "Ta", "B", "B", "B", "B", "B", "B"], "cartesian_positions_angstrom": [[1.552, 5.254, -15.184], [1.551, 1.953, -15.148], [1.551, 8.562, -15.14], [4.657, 1.949, -15.146], [4.657, 8.564, -15.136], [4.658, 5.261, -15.148], [0.023, 3.625, -14.348], [3.083, 3.624, -14.348], [3.078, 6.879, -14.323], [0.027, 6.879, -14.322], [-0.002, 0.303, -14.134], [3.106, 0.303, -14.134], [1.552, 8.488, -13.389], [1.551, 2.034, -13.393], [4.658, 2.084, -13.389], [4.658, 8.431, -13.38], [1.548, 5.236, -13.396], [0.003, 8.353, -12.53], [3.1, 8.354, -12.529], [3.099, 2.182, -12.515], [0.002, 2.182, -12.516], [3.019, 4.951, -11.424], [0.083, 4.949, -11.423], [3.096, 3.01, -11.21], [0.008, 3.009, -11.21], [-0.002, 0.13, -11.128], [3.103, 0.13, -11.128], [0.004, 8.184, -11.045], [3.098, 8.184, -11.044], [4.657, 5.552, -10.542], [1.551, 5.562, -10.382], [4.657, 7.459, -10.309], [1.551, 7.471, -10.271], [4.658, 2.51, -10.276], [4.657, 0.64, -10.262], [1.551, 0.632, -10.256], [1.552, 2.494, -10.256], [4.657, 4.999, -8.589], [1.552, 4.993, -8.54], [4.658, 3.114, -8.527], [4.658, 8.025, -8.515], [4.658, 9.933, -8.484], [1.552, 3.104, -8.509], [1.552, 9.94, -8.474], [1.552, 8.041, -8.492], [3.114, 5.569, -7.664], [6.201, 5.569, -7.665], [6.206, 0.601, -7.611], [3.109, 0.601, -7.611], [6.207, 2.504, -7.612], [3.109, 2.504, -7.612], [6.208, 7.462, -7.606], [3.107, 7.462, -7.606], [3.107, 0.012, -5.814], [3.107, 8.058, -5.829], [3.11, 4.988, -5.836], [3.107, 3.092, -5.834], [6.211, 0.012, -5.814], [6.21, 8.058, -5.829], [6.208, 4.988, -5.836], [6.211, 3.092, -5.834], [1.553, 7.475, -4.931], [1.553, 5.576, -4.931], [1.553, 2.501, -4.931], [1.553, 0.602, -4.931], [4.659, 7.475, -4.931], [4.659, 5.576, -4.931], [4.659, 2.501, -4.931], [4.659, 0.602, -4.931], [4.659, 0.014, -3.138], [4.659, 8.062, -3.138], [4.659, 4.988, -3.138], [4.659, 3.089, -3.138], [1.553, 0.014, -3.138], [1.553, 8.062, -3.138], [1.553, 4.988, -3.138], [1.553, 3.089, -3.138], [3.106, 7.475, -2.242], [3.106, 5.576, -2.242], [3.106, 2.501, -2.242], [3.106, 0.602, -2.242], [6.212, 7.475, -2.242], [6.212, 5.576, -2.242], [6.212, 2.501, -2.242], [6.212, 0.602, -2.242], [6.212, 0.014, -0.448], [6.212, 8.062, -0.448], [6.212, 4.988, -0.448], [6.212, 3.089, -0.448], [3.106, 0.014, -0.448], [3.106, 8.062, -0.448], [3.106, 4.988, -0.448], [3.106, 3.089, -0.448], [4.659, 7.475, 0.448], [4.659, 5.576, 0.448], [4.659, 2.501, 0.448], [4.659, 0.602, 0.448], [1.553, 7.475, 0.448], [1.553, 5.576, 0.448], [1.553, 2.501, 0.448], [1.553, 0.602, 0.448], [1.553, 0.014, 2.242], [1.553, 8.062, 2.242], [1.553, 4.988, 2.242], [1.553, 3.089, 2.242], [4.659, 0.014, 2.242], [4.659, 8.062, 2.242], [4.659, 4.988, 2.242], [4.659, 3.089, 2.242], [6.212, 7.475, 3.138], [6.212, 5.576, 3.138], [6.212, 2.501, 3.138], [6.212, 0.602, 3.138], [3.106, 7.475, 3.138], [3.106, 5.576, 3.138], [3.106, 2.501, 3.138], [3.106, 0.602, 3.138], [3.106, 0.014, 4.931], [3.106, 8.062, 4.931], [3.106, 4.988, 4.931], [3.106, 3.089, 4.931], [6.212, 0.014, 4.931], [6.212, 8.062, 4.931], [6.212, 4.988, 4.931], [6.212, 3.089, 4.931], [1.553, 7.471, 5.797], [1.553, 5.569, 5.831], [1.553, 2.498, 5.832], [1.553, 0.608, 5.841], [4.659, 7.471, 5.797], [4.659, 5.569, 5.831], [4.659, 2.498, 5.832], [4.659, 0.608, 5.841], [1.553, 4.957, 7.607], [4.659, 4.957, 7.607], [4.66, 8.091, 7.598], [1.554, 8.091, 7.598], [1.554, 9.99, 7.628], [4.659, 9.99, 7.628], [4.661, 3.062, 7.677], [1.555, 3.062, 7.677], [0.001, 7.461, 8.405], [6.212, 5.591, 8.441], [3.107, 7.461, 8.405], [3.106, 5.591, 8.441], [3.106, 0.583, 8.575], [6.212, 0.583, 8.575], [0.002, 2.53, 8.598], [3.108, 2.53, 8.598], [3.109, 9.664, 10.287], [0.003, 9.664, 10.287], [0.006, 5.576, 10.295], [3.112, 5.576, 10.295], [0.002, 7.683, 10.284], [3.108, 7.683, 10.284], [0.006, 3.424, 10.349], [3.112, 3.424, 10.349], [3.108, 2.274, 11.246], [0.002, 2.274, 11.246], [4.659, 7.524, 11.845], [1.553, 7.524, 11.845], [4.66, 3.962, 11.947], [1.554, 3.962, 11.947], [1.554, 0.816, 12.217], [4.66, 0.816, 12.217], [6.212, 5.758, 12.745], [3.106, 5.758, 12.745], [3.107, 9.093, 12.892], [6.212, 9.093, 12.892], [3.107, 2.455, 13.009], [0.001, 2.455, 13.009], [1.554, 5.77, 13.698], [4.659, 5.77, 13.698], [4.66, 9.06, 13.878], [1.554, 9.06, 13.878], [4.66, 2.464, 13.986], [1.554, 2.464, 13.986], [3.108, 7.401, 14.548], [0.002, 7.401, 14.548], [3.108, 4.158, 14.59], [0.002, 4.158, 14.59], [3.108, 0.771, 14.664], [0.002, 0.771, 14.664], [4.66, 2.463, 16.45], [4.66, 9.07, 16.436], [4.66, 5.775, 16.405], [1.554, 2.463, 16.45], [1.554, 9.07, 16.436], [1.554, 5.775, 16.405], [0.001, 0.791, 17.164], [0.001, 7.421, 17.132], [0.001, 4.119, 17.138], [3.107, 0.791, 17.164], [3.107, 7.421, 17.132], [3.107, 4.119, 17.139], [4.66, 0.79, 18.126], [4.66, 7.421, 18.108], [4.66, 4.121, 18.111], [1.554, 0.79, 18.126], [1.554, 7.421, 18.108], [1.554, 4.121, 18.111], [3.107, 9.079, 19.013], [3.107, 5.772, 18.997], [3.107, 2.454, 19.015], [0.001, 9.079, 19.012], [0.001, 5.772, 18.996], [0.001, 2.454, 19.015], [4.66, 0.793, 19.911], [4.66, 7.429, 19.898], [4.66, 4.111, 19.898], [1.554, 0.793, 19.911], [1.555, 7.429, 19.898], [1.555, 4.111, 19.898], [3.108, 0.795, 20.883], [3.108, 7.43, 20.867], [3.108, 4.112, 20.865], [0.002, 0.795, 20.883], [0.002, 7.429, 20.864], [0.002, 4.113, 20.863], [4.662, 9.087, 21.597], [4.661, 5.77, 21.572], [4.662, 2.451, 21.593], [1.556, 9.087, 21.597], [1.557, 5.77, 21.572], [1.556, 2.451, 21.593], [3.109, 0.797, 23.441], [3.109, 7.432, 23.396], [3.109, 4.114, 23.389], [0.004, 0.798, 23.44], [0.003, 7.426, 23.397], [0.003, 4.118, 23.388], [4.661, 9.085, 24.171], [4.654, 5.773, 24.093], [4.661, 2.454, 24.157], [1.557, 9.086, 24.171], [1.564, 5.772, 24.093], [1.558, 2.454, 24.157]]}, "structure_relaxed_in_r2scan": {"lattice_angstrom": [[6.212, 0.0, 0.0], [0.0, 9.947, 0.0], [-1.551, 0.501, 40.268]], "species": ["B", "B", "B", "B", "B", "B", "Ta", "Ta", "Ta", "Ta", "Ta", "Ta", "B", "B", "B", "B", "B", "B", "B", "B", "B", "Al", "Al", "N", "N", "Al", "Al", "N", "N", "N", "N", "Al", "Al", "Al", "N", "N", "Al", "Al", "Al", "N", "N", "Al", "N", "Al", "N", "N", "N", "N", "N", "Al", "Al", "Al", "Al", "Al", "N", "Al", "N", "Al", "N", "Al", "N", "Al", "N", "Al", "N", "Al", "N", "Al", "N", "Al", "N", "Al", "N", "Al", "N", "Al", "N", "Al", "N", "Al", "N", "Al", "N", "Al", "N", "Al", "N", "Al", "N", "Al", "N", "Al", "N", "Al", "N", "Al", "N", "Al", "N", "Al", "N", "Al", "N", "Al", "N", "Al", "N", "Al", "N", "Al", "N", "Al", "N", "Al", "N", "Al", "N", "Al", "N", "Al", "N", "Al", "N", "Al", "N", "Al", "N", "Al", "N", "Al", "N", "Al", "N", "Al", "Al", "N", "N", "Al", "Al", "N", "N", "Al", "N", "Al", "N", "N", "N", "Al", "Al", "Al", "Al", "Al", "Al", "N", "N", "N", "N", "B", "B", "Ta", "Ta", "Ta", "Ta", "Ta", "Ta", "B", "B", "B", "B", "B", "B", "B", "B", "B", "B", "B", "B", "Ta", "Ta", "Ta", "Ta", "Ta", "Ta", "Ta", "Ta", "Ta", "Ta", "Ta", "Ta", "B", "B", "B", "B", "B", "B", "B", "B", "B", "B", "B", "B", "Ta", "Ta", "Ta", "Ta", "Ta", "Ta", "B", "B", "B", "B", "B", "B", "B", "B", "B", "B", "B", "B", "Ta", "Ta", "Ta", "Ta", "Ta", "Ta", "Ta", "Ta", "Ta", "Ta", "Ta", "Ta", "B", "B", "B", "B", "B", "B"], "cartesian_positions_angstrom": [[1.552, 5.268, -15.195], [1.552, 1.967, -15.107], [1.552, 8.588, -15.107], [4.658, 1.964, -15.118], [4.658, 8.597, -15.117], [4.658, 5.278, -15.162], [0.027, 3.656, -14.344], [3.078, 3.656, -14.344], [3.074, 6.873, -14.317], [0.031, 6.873, -14.317], [0.004, 0.319, -14.114], [3.101, 0.319, -14.114], [1.552, 8.518, -13.373], [1.552, 2.047, -13.353], [4.658, 2.107, -13.368], [4.658, 8.458, -13.386], [1.552, 5.254, -13.413], [-0.0, 8.349, -12.548], [3.106, 8.349, -12.548], [3.104, 2.243, -12.51], [0.002, 2.243, -12.51], [3.033, 4.939, -11.388], [0.072, 4.939, -11.388], [3.099, 3.023, -11.161], [0.006, 3.023, -11.161], [0.0, 0.135, -11.174], [3.105, 0.135, -11.174], [0.004, 8.176, -11.044], [3.102, 8.176, -11.044], [4.658, 5.554, -10.505], [1.552, 5.57, -10.364], [4.658, 7.468, -10.325], [1.553, 7.48, -10.291], [4.658, 2.508, -10.269], [4.658, 0.644, -10.267], [1.552, 0.638, -10.261], [1.553, 2.495, -10.254], [4.659, 5.004, -8.599], [1.553, 4.997, -8.548], [4.659, 3.117, -8.506], [4.659, 8.035, -8.51], [4.659, 9.94, -8.511], [1.553, 3.108, -8.492], [1.553, 9.946, -8.5], [1.553, 8.049, -8.489], [3.114, 5.575, -7.656], [6.203, 5.575, -7.656], [6.208, 0.603, -7.612], [3.109, 0.603, -7.612], [6.208, 2.507, -7.614], [3.109, 2.507, -7.614], [6.21, 7.469, -7.616], [3.108, 7.469, -7.616], [3.107, 0.012, -5.826], [3.107, 8.06, -5.823], [3.11, 4.99, -5.845], [3.107, 3.092, -5.824], [6.211, 0.012, -5.826], [6.211, 8.06, -5.823], [6.208, 4.99, -5.846], [6.211, 3.092, -5.824], [1.553, 7.475, -4.931], [1.553, 5.576, -4.931], [1.553, 2.501, -4.931], [1.553, 0.602, -4.931], [4.659, 7.475, -4.931], [4.659, 5.576, -4.931], [4.659, 2.501, -4.931], [4.659, 0.602, -4.931], [4.659, 0.014, -3.138], [4.659, 8.062, -3.138], [4.659, 4.988, -3.138], [4.659, 3.089, -3.138], [1.553, 0.014, -3.138], [1.553, 8.062, -3.138], [1.553, 4.988, -3.138], [1.553, 3.089, -3.138], [3.106, 7.475, -2.242], [3.106, 5.576, -2.242], [3.106, 2.501, -2.242], [3.106, 0.602, -2.242], [6.212, 7.475, -2.242], [6.212, 5.576, -2.242], [6.212, 2.501, -2.242], [6.212, 0.602, -2.242], [6.212, 0.014, -0.448], [6.212, 8.062, -0.448], [6.212, 4.988, -0.448], [6.212, 3.089, -0.448], [3.106, 0.014, -0.448], [3.106, 8.062, -0.448], [3.106, 4.988, -0.448], [3.106, 3.089, -0.448], [4.659, 7.475, 0.448], [4.659, 5.576, 0.448], [4.659, 2.501, 0.448], [4.659, 0.602, 0.448], [1.553, 7.475, 0.448], [1.553, 5.576, 0.448], [1.553, 2.501, 0.448], [1.553, 0.602, 0.448], [1.553, 0.014, 2.242], [1.553, 8.062, 2.242], [1.553, 4.988, 2.242], [1.553, 3.089, 2.242], [4.659, 0.014, 2.242], [4.659, 8.062, 2.242], [4.659, 4.988, 2.242], [4.659, 3.089, 2.242], [6.212, 7.475, 3.138], [6.212, 5.576, 3.138], [6.212, 2.501, 3.138], [6.212, 0.602, 3.138], [3.106, 7.475, 3.138], [3.106, 5.576, 3.138], [3.106, 2.501, 3.138], [3.106, 0.602, 3.138], [3.106, 0.014, 4.931], [3.106, 8.062, 4.931], [3.106, 4.988, 4.931], [3.106, 3.089, 4.931], [6.212, 0.014, 4.931], [6.212, 8.062, 4.931], [6.212, 4.988, 4.931], [6.212, 3.089, 4.931], [1.553, 7.471, 5.814], [1.553, 5.569, 5.817], [1.553, 2.498, 5.845], [1.553, 0.607, 5.827], [4.659, 7.471, 5.814], [4.659, 5.569, 5.817], [4.659, 2.498, 5.845], [4.659, 0.607, 5.827], [1.553, 4.958, 7.607], [4.659, 4.958, 7.607], [4.659, 8.096, 7.595], [1.553, 8.096, 7.595], [1.553, 9.991, 7.631], [4.659, 9.991, 7.631], [4.659, 3.061, 7.671], [1.553, 3.061, 7.671], [0.0, 7.467, 8.421], [6.212, 5.601, 8.409], [3.106, 7.467, 8.422], [3.106, 5.602, 8.409], [3.106, 0.578, 8.551], [6.212, 0.578, 8.551], [0.0, 2.519, 8.612], [3.106, 2.519, 8.612], [3.107, 9.691, 10.3], [0.001, 9.688, 10.299], [0.001, 5.561, 10.277], [3.106, 5.561, 10.277], [0.001, 7.673, 10.298], [3.106, 7.675, 10.299], [0.001, 3.45, 10.347], [3.106, 3.45, 10.348], [3.107, 2.278, 11.219], [0.001, 2.279, 11.22], [4.66, 7.501, 11.876], [1.554, 7.501, 11.876], [4.66, 3.999, 11.95], [1.554, 3.999, 11.95], [1.553, 0.83, 12.218], [4.66, 0.83, 12.218], [6.213, 5.78, 12.761], [3.107, 5.78, 12.763], [3.107, 9.09, 12.888], [6.213, 9.09, 12.887], [3.107, 2.467, 13.002], [0.001, 2.468, 13.002], [1.554, 5.757, 13.682], [4.66, 5.757, 13.682], [4.659, 9.068, 13.853], [1.554, 9.068, 13.853], [4.66, 2.481, 13.986], [1.554, 2.481, 13.986], [3.107, 7.419, 14.577], [0.001, 7.422, 14.577], [3.107, 4.16, 14.633], [0.001, 4.155, 14.632], [3.107, 0.771, 14.668], [0.001, 0.77, 14.664], [4.659, 2.469, 16.452], [4.659, 9.088, 16.449], [4.658, 5.787, 16.419], [1.554, 2.469, 16.452], [1.555, 9.088, 16.449], [1.556, 5.787, 16.419], [0.001, 0.807, 17.167], [0.001, 7.428, 17.148], [0.001, 4.132, 17.152], [3.107, 0.807, 17.168], [3.107, 7.427, 17.144], [3.107, 4.132, 17.151], [4.659, 0.8, 18.124], [4.66, 7.43, 18.119], [4.659, 4.13, 18.12], [1.555, 0.8, 18.124], [1.554, 7.43, 18.119], [1.555, 4.13, 18.12], [3.107, 9.096, 19.02], [3.107, 5.78, 19.022], [3.107, 2.464, 19.022], [0.001, 9.097, 19.02], [0.001, 5.782, 19.02], [0.001, 2.46, 19.021], [4.661, 0.807, 19.929], [4.659, 7.449, 19.911], [4.658, 4.11, 19.907], [1.553, 0.807, 19.929], [1.555, 7.449, 19.911], [1.556, 4.11, 19.907], [3.107, 0.806, 20.901], [3.107, 7.444, 20.885], [3.107, 4.118, 20.876], [0.001, 0.807, 20.905], [0.001, 7.443, 20.888], [0.001, 4.119, 20.876], [4.662, 9.092, 21.611], [4.662, 5.776, 21.58], [4.661, 2.468, 21.606], [1.552, 9.092, 21.611], [1.552, 5.776, 21.58], [1.553, 2.468, 21.606], [3.107, 0.802, 23.45], [3.107, 7.441, 23.401], [3.107, 4.112, 23.397], [0.001, 0.803, 23.462], [0.001, 7.439, 23.411], [0.001, 4.114, 23.4], [4.66, 9.088, 24.19], [4.648, 5.777, 24.085], [4.66, 2.462, 24.178], [1.554, 9.088, 24.19], [1.566, 5.777, 24.085], [1.554, 2.462, 24.178]]}}], "notes_on_the_results": {"notes": ["the search could add or remove atoms at the chemical potentials given, as if from a reservoir, and the interface energy includes what that gained; had the two crystals been their only source, with pure elements left over, the same cells would give 3.05 J/m², or less if those elements reacted in turn"]}, "run_times": ["structure search with the learned potential PET-MAD, 2 runs (236 to 237 atoms): 733 to 757 s each on 16 vCPUs (Intel Xeon).", "r²SCAN relaxation in our DFT code (237 atoms): 469 s on 16 vCPUs (Intel Xeon).", "r²SCAN single point in our DFT code (237 atoms): 1,582 s on 16 vCPUs (Intel Xeon)."]}